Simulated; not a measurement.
{"formula": "La2Re3B7", "space_group": "Pcca", "property": "Bader charges", "method": {"name": "r²SCAN, with Bader's analysis of the density", "program": "our DFT code", "known_error": "In our tests on over 100 crystals, our DFT code's and VASP's mean charges of an element differed by 0.01 e in the median, and by about 0.3 e at most, in perchlorates, where our DFT code's match a calculation with all the electrons."}, "notes": ["Sites are numbered by element in the order of the structure's list, and are given only where an element's atoms differ by 0.05 e or more.", "A Bader charge is not an oxidation state: in a salt it's usually smaller, and in an alloy it also counts how the atoms share the space.", "Our own script averages the atoms' charges, and gives any maximum of the density on a bond between two like atoms of a non-metal or metalloid to those atoms.", "Electrons between the atoms, as in an electride, count as an atom's unless the density has a maximum there.", "The values leave out spin–orbit coupling."], "structure": {"cell": {"a": 7.678, "b": 6.785, "c": 11.658}, "sites": [["La", "8f", 0.1764, 0.2363, 0.1779], ["Re", "4d", 0.25, 0, 0.4321], ["Re", "8f", 0.0909, 0.3948, 0.9195], ["B", "4c", 0, 0.6328, 0.25], ["B", "8f", 0.0328, 0.1043, 0.5406], ["B", "8f", 0.0402, 0.1236, 0.8171], ["B", "8f", 0.1291, 0.3032, 0.4615]], "relaxed_in": "r²SCAN", "starting_structure": "a measured one from the Crystallography Open Database"}, "values": {"mean_charges_e": {"La": 1.53, "Re": 0.23, "B": -0.54}, "charges_of_unlike_sites_e": {"Re1": 0.28, "Re2": 0.21, "B1": -0.61, "B2": -0.4, "B3": -0.54, "B4": -0.64}, "mean_basin_volumes_Å3": {"La": 19.4, "Re": 16.2, "B": 9.2}}, "ground_state": {"method": "r²SCAN", "program": "our DFT code", "energy_above_hull_meV_per_atom": 0, "magnetic_order": "none"}, "run_times": {"this_property": ["Our DFT code, r²SCAN single point with Bader charges (48 atoms, 150 k-points): 83 s on 16 vCPUs (AMD EPYC)."]}}